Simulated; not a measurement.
{"what": "The passage of one Rh atom through hexagonal bilayer SiO₂ with no defect.", "series": ["Metals through hexagonal bilayer SiO₂ with no defect (the metal changes)", "Rh through openings in hexagonal bilayer SiO₂ (the opening changes)", "Rh through sheets with no defect (the sheet changes)"], "method": "Plane-wave PAW DFT in our DFT code, with a smooth cutoff about 540 eV, Gaussian smearing of 0.01 eV, a dipole correction and a search for lower electronic states at each minimum and top. Structures, and every value that names no other method, are from r²SCAN+rVV10 on Γ alone, at its own lattice constant. The values of HSE06+rVV10, rev-vdW-DF2, RPBE are single points at those structures, and not their own minima or saddles. HSE06's rVV10 has our DFT code's own fitted damping. RPBE has no dispersion. The periodic cell is neutral, with one guest, and the sheet free-standing, with no substrate, metal film or field. Energies are static, with no zero-point or thermal terms, and with collinear spin and no spin–orbit coupling.", "search": "The learned potential PET-MAD-S 1.6 proposed the structures: it dropped the atom on up to ten spots of each face (or of one, where they're alike) and put it at 16 random places in the sheet, all within 3.2 Å of the cell's middle, and relaxed 6 ways through, of which 2 had their minima relaxed in DFT. The minima and tops given here were then relaxed in r²SCAN+rVV10, with every atom free and the cell fixed, the tops by a climbing elastic band. The atom was also dropped on any of the usual sites that those lacked in r²SCAN+rVV10 itself. The path is the lowest over all those hops, which may be joined through copies by symmetry. Hops that looked far lower than the highest weren't climbed. No path was tried on which the atom stays behind in place of one of the sheet's, so a lower route may exist.", "lab_check": "The barriers are unchecked, as we found no measured one for a metal's passage through a known opening. Against related measurements, mostly on supported sheets or bulk crystals, r²SCAN+rVV10 missed two of our marks. Taking a top under the free atom's energy plus 0.3 eV as passable, it gave 4 of 5 reported outcomes (3 of them inferred with DFT's help), but not the only one that was blocked, Au at bilayer silica. For K on graphene it gave a binding 46% (0.46 eV) stronger, and a height just over 7% lower, than those on graphite, against marks of 25% and 7%. It met our marks on 6 bond lengths in graphene's holes (1.2% off on average; 4 are EXAFS fits of N-doped carbon powders) and on adatoms' sites and magnetism (5 of 6 right, but not Co's site).", "known_errors": "The search can miss a lower path or minimum. A second one, with other random starts and twice the effort, moved 5 of 58 random cases' barriers by over 0.1 eV: one down by 0.4 eV (53%), and four up by 8 to 14%. Another learned potential led DFT to a barrier over 0.1 eV lower in 2 of 27 (by 4 to 5%), and to such a deeper minimum in 1 of 28 (by 7% of its binding). Cells about twice as large moved 10 barriers by 0.05 eV on average (1.5% of their mean, but 45% of the smallest), and their binding energies by up to 7%, though the cases that depend most on the k-mesh weren't among them. In 4 cases VASP, on the same structures, differed by up to 0.02 eV in the barrier (at most 8%) and up to 0.13 eV in the binding energy (29% of that one).", "definitions": "A minimum counts if the guest has pulled none of the sheet's atoms from its place, or else only where no other was found. A landing is the lowest such one that an atom dropped from that side relaxed into, which can lie within the sheet, or at which the proposed paths stopped at over 2.6 Å from the middle on that side, if the way from there has the same top. A barrier is the path's top over that landing, so it leaves out the energy to get away again afterwards. The binding energy is the free atom's and the empty sheet's, less that of the deepest minimum that counts, which needn't lie on the path. A height is over the sheet's middle plane, as that lies about the atom. The solid metal is fcc Rh.", "empty_sheet": {"cell": "Si28O56", "unstrained_lattice_constant_A": 5.262, "faces_are_alike": true, "widest_straight_channel_radius_to_the_nuclei_A": 2.62, "cell_moment_muB": {"r²SCAN+rVV10": 0.0, "HSE06+rVV10": 0.0, "rev-vdW-DF2": 0.0, "RPBE": 0.0}, "highest_filled_and_lowest_empty_level_from_the_upper_vacuum_eV": {"r²SCAN+rVV10": [-8.43, -2.34], "HSE06+rVV10": [-9.31, -2.25]}}, "free_atom_moment_muB": {"r²SCAN+rVV10": 3.0, "HSE06+rVV10": 3.0, "rev-vdW-DF2": 3.0, "RPBE": 3.0}, "energies": {"barrier_from_above_eV": {"r²SCAN+rVV10": 0.25, "HSE06+rVV10": 0.21, "rev-vdW-DF2": 0.22, "RPBE": 0.22}, "binding_energy_eV": {"r²SCAN+rVV10": 0.81, "HSE06+rVV10": 0.59, "rev-vdW-DF2": 0.84, "RPBE": -0.28}, "top_over_the_free_atom_eV": {"r²SCAN+rVV10": -0.51, "HSE06+rVV10": -0.29, "rev-vdW-DF2": -0.61, "RPBE": 0.44}, "top_over_the_deepest_minimum_eV": {"r²SCAN+rVV10": 0.31, "HSE06+rVV10": 0.3, "rev-vdW-DF2": 0.23, "RPBE": 0.17}, "deepest_minimum_over_the_solid_metal_eV": {"r²SCAN+rVV10": 4.97}, "top_over_the_solid_metal_eV": {"r²SCAN+rVV10": 5.28}}, "agreement": {"barrier_from_above": "The 4 functionals span 0.04 eV (16% of r²SCAN+rVV10's value), and agree on the sign.", "binding_energy": "The 4 functionals span 1.12 eV (138% of r²SCAN+rVV10's value), and differ in sign.", "top_over_the_free_atom": "The 4 functionals span 1.05 eV (206% of r²SCAN+rVV10's value), and differ in sign."}, "rates": {"about": "log₁₀ of the passages a second of an atom at the upper landing, by Arrhenius's law with an assumed, and not calculated, attempt frequency of 10¹³ per second. It leaves out getting away on the far side, and the atom's leaving by easier ways.", "at_100_C": {"r²SCAN+rVV10": 9.6, "HSE06+rVV10": 10.2, "rev-vdW-DF2": 10.0, "RPBE": 10.0, "spread_in_decades": 0.5}, "at_400_C": {"r²SCAN+rVV10": 11.1, "HSE06+rVV10": 11.4, "rev-vdW-DF2": 11.4, "RPBE": 11.4, "spread_in_decades": 0.3}}, "landing_from_above": {"height_A": 2.18, "nearest_neighbours_A": {"O": [2.49, 2.5, 2.52, 2.53], "Si": [3.02, 3.03, 3.1, 3.11, 3.13, 3.14]}, "guest_hirshfeld_moment_muB": 1.01, "guest_bader_charge_e": 0.05, "largest_move_of_a_sheet_atom_A": 0.27, "cell_moment_muB": {"r²SCAN+rVV10": 1.0, "HSE06+rVV10": 1.0, "rev-vdW-DF2": 1.0, "RPBE": 1.0}, "highest_filled_and_lowest_empty_level_from_the_upper_vacuum_eV": {"r²SCAN+rVV10": [-3.98, -2.63], "HSE06+rVV10": [-4.47, -2.47]}}, "deepest_minimum": {"height_A": -0.0, "nearest_neighbours_A": {"O": [2.44, 2.44], "Si": [3.01, 3.01, 3.01, 3.01]}, "guest_hirshfeld_moment_muB": 1.01, "guest_bader_charge_e": 0.06, "largest_move_of_a_sheet_atom_A": 0.12, "cell_moment_muB": {"r²SCAN+rVV10": 1.0, "HSE06+rVV10": 1.0, "rev-vdW-DF2": 1.0, "RPBE": 1.0}, "highest_filled_and_lowest_empty_level_from_the_upper_vacuum_eV": {"r²SCAN+rVV10": [-4.58, -3.43], "HSE06+rVV10": [-5.19, -3.09]}}, "top_of_the_path": {"height_A": 1.48, "nearest_neighbours_A": {"O": [2.48, 2.48], "Si": [2.98, 2.99, 3.01, 3.02, 3.12, 3.15]}, "guest_hirshfeld_moment_muB": 0.95, "guest_bader_charge_e": 0.05, "largest_move_of_a_sheet_atom_A": 0.32, "cell_moment_muB": {"r²SCAN+rVV10": 1.0, "HSE06+rVV10": 1.0, "rev-vdW-DF2": 1.0, "RPBE": 1.0}, "highest_filled_and_lowest_empty_level_from_the_upper_vacuum_eV": {"r²SCAN+rVV10": [-4.17, -3.15], "HSE06+rVV10": [-4.83, -2.76]}, "energy_of_bending_the_sheet_alone_eV": 0.17}, "path": {"about": "From above to below, in r²SCAN+rVV10. Energies count from the landing from above, and the images' include the smearing's entropy.", "steps": [{"minimum_eV": 0.0, "height_A": 2.18, "nearest_neighbours_A": {"O": [2.49, 2.5, 2.52, 2.53], "Si": [3.02, 3.03, 3.1, 3.11, 3.13, 3.14]}}, {"hop": "climbed", "top_eV": 0.25, "images_height_A": [2.18, 1.48, 0.93, 0.48, 0.02, -0.0], "images_eV": [0.0, 0.25, 0.1, 0.09, -0.05, -0.05], "images_cell_moment_muB": [1.0, 1.0, 1.0, 1.0, 1.0, 1.0]}, {"minimum_eV": -0.05, "height_A": -0.0, "nearest_neighbours_A": {"O": [2.44, 2.44], "Si": [3.01, 3.01, 3.01, 3.01]}}, {"hop": "a copy of another by symmetry", "top_eV": 0.25, "images_height_A": [0.0, -0.02, -0.48, -0.93, -1.48, -2.18], "images_eV": [-0.05, -0.05, 0.09, 0.1, 0.25, 0.0], "images_cell_moment_muB": [1.0, 1.0, 1.0, 1.0, 1.0, 1.0]}, {"minimum_eV": 0.0, "height_A": -2.18, "nearest_neighbours_A": {"O": [2.49, 2.5, 2.52, 2.53], "Si": [3.02, 3.03, 3.1, 3.11, 3.13, 3.14]}}]}, "structures": {"about": "Cartesian positions in Å, from r²SCAN+rVV10, of the guest and of 24 of the sheet's atoms about its way.", "cell": [[13.155, 4.557, 0.0], [-10.524, 9.114, 0.0], [0.0, 0.0, 18.0]], "empty": ["O 1.32 2.29 2.15", "O 1.31 2.26 -2.15", "O 2.62 0.00 2.15", "O 2.65 0.00 -2.15", "O -1.31 2.27 2.15", "O -1.32 2.29 -2.15", "Si -2.63 -1.52 1.61", "O -2.63 -1.52 0.00", "Si -2.63 -1.52 -1.61", "Si 0.00 -3.04 1.61", "O 0.00 -3.04 0.00", "Si 0.00 -3.04 -1.61", "O -1.31 -2.27 2.15", "O -1.32 -2.29 -2.15", "Si -2.63 1.52 1.61", "O -2.63 1.52 0.00", "Si -2.63 1.52 -1.61", "O -2.64 0.00 2.15", "O -2.62 0.00 -2.15", "Si 2.63 -1.52 1.61", "O 2.63 -1.52 0.00", "Si 2.63 -1.52 -1.61", "O 1.32 -2.29 2.15", "O 1.31 -2.26 -2.15"], "landing_from_above": ["Rh -0.01 0.00 2.17", "O 1.44 2.51 2.15", "O 1.31 2.29 -2.15", "O 2.49 0.04 2.16", "O 2.64 0.00 -2.15", "O -1.21 2.21 2.17", "O -1.31 2.29 -2.15", "Si -2.62 -1.56 1.60", "O -2.65 -1.53 -0.01", "Si -2.63 -1.53 -1.62", "Si -0.04 -3.08 1.60", "O 0.00 -3.09 0.00", "Si 0.00 -3.05 -1.62", "O -1.44 -2.51 2.15", "O -1.33 -2.32 -2.15", "Si -2.56 1.50 1.60", "O -2.62 1.52 0.00", "Si -2.61 1.51 -1.61", "O -2.50 -0.04 2.17", "O -2.60 0.00 -2.15", "Si 2.56 -1.49 1.60", "O 2.62 -1.52 0.00", "Si 2.61 -1.51 -1.61", "O 1.21 -2.21 2.17", "O 1.29 -2.26 -2.15"], "deepest_minimum": ["Rh -0.28 -0.50 0.00", "O 1.32 2.29 2.16", "O 1.32 2.29 -2.16", "O 2.62 0.00 2.16", "O 2.62 0.00 -2.16", "O -1.31 2.28 2.16", "O -1.32 2.28 -2.16", "Si -2.60 -1.50 1.63", "O -2.52 -1.46 0.00", "Si -2.60 -1.51 -1.63", "Si -0.01 -3.01 1.63", "O -0.01 -2.92 0.00", "Si -0.01 -3.01 -1.63", "O -1.36 -2.36 2.22", "O -1.36 -2.36 -2.22", "Si -2.62 1.51 1.62", "O -2.61 1.48 0.00", "Si -2.62 1.51 -1.62", "O -2.66 0.00 2.19", "O -2.66 0.00 -2.19", "Si 2.61 -1.52 1.62", "O 2.58 -1.52 0.00", "Si 2.61 -1.52 -1.62", "O 1.33 -2.31 2.19", "O 1.33 -2.31 -2.19"], "top_of_the_path": ["Rh -0.04 -0.07 1.48", "O 1.32 2.30 2.18", "O 1.32 2.28 -2.14", "O 2.72 0.01 2.14", "O 2.63 0.00 -2.13", "O -1.35 2.38 2.15", "O -1.31 2.28 -2.13", "Si -2.61 -1.56 1.59", "O -2.68 -1.56 -0.02", "Si -2.64 -1.53 -1.63", "Si -0.03 -3.06 1.59", "O -0.01 -3.11 -0.02", "Si -0.01 -3.05 -1.63", "O -1.47 -2.56 2.15", "O -1.33 -2.31 -2.16", "Si -2.60 1.51 1.61", "O -2.64 1.51 0.00", "Si -2.62 1.51 -1.61", "O -2.42 -0.03 2.14", "O -2.62 -0.01 -2.15", "Si 2.61 -1.51 1.61", "O 2.63 -1.54 0.00", "Si 2.62 -1.52 -1.61", "O 1.19 -2.12 2.14", "O 1.30 -2.27 -2.15"]}, "run_times": ["relaxation with r²SCAN+rVV10 in our DFT code (12 atoms): 12 s on 8 vCPUs (AMD EPYC).", "starting structures, relaxed by the learned potential PET-MAD-S 1.6 (84 atoms): 62 s on 4 vCPUs (AMD EPYC).", "r²SCAN+rVV10 relaxations in our DFT code, with searches for lower electronic states, 8 runs (84 to 85 atoms): 29 to 428 s each on 16 vCPUs (AMD EPYC).", "a search for resting places and paths, by the learned potential PET-MAD-S 1.6 (85 atoms): 354 s on 8 vCPUs (Intel Xeon).", "r²SCAN+rVV10 climbing elastic band in our DFT code, with a search for lower electronic states at its top, 3 runs (85 atoms): 645 to 796 s each on 16 vCPUs (AMD EPYC).", "single points in our DFT code, with searches for lower electronic states, by r²SCAN+rVV10, rev-vdW-DF2, RPBE, 5 runs (1 to 85 atoms): 46 to 202 s each on 16 vCPUs (AMD EPYC).", "HSE06+rVV10 single point in our DFT code, started from r²SCAN+rVV10's, with searches for lower electronic states, 5 runs (1 to 85 atoms): 14 to 31 s each on one H200.", "single points in our DFT code, with searches for lower electronic states, by r²SCAN+rVV10 (84 atoms): 22 s on 16 vCPUs (AMD EPYC).", "r²SCAN+rVV10 relaxation of the solid metal in our DFT code (1 atoms): 12 s on 8 vCPUs (AMD EPYC)."]}